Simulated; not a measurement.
{"formula": "Ca2AgNiN2", "space_group": "Pmmm", "property": "electric field gradients and quadrupole couplings", "method": {"name": "r²SCAN", "program": "our DFT code", "known_error": "In our tests on 74 crystals, 83 quadrupole couplings of various elements lay typically 10% from the measured ones, and within 25% four times in five, though small ones can be far off."}, "notes": ["The gradients are for atoms at rest. Vzz is the tensor's principal value of largest size. A coupling is the size of eQVzz/h, for the isotope's tabulated quadrupole moment Q (Stone, IAEA, INDC(NDS)-0833, 2021). A site's number counts its element's sites in the structure's order.", "The gradient at Ni is less sure than the known error says. In our repeats of gradients over 0.3 × 10²¹ V/m² that passed our other checks, our DFT code's and VASP's sizes differed by over a quarter at 17 of 48 sites of Ni and 12 of 44 of Ir, against 4% of all others."], "caution": "Some of these results are doubtful; see the notes after them.", "structure": {"cell": {"a": 3.488, "b": 4.107, "c": 6.686}, "sites": [["Ag", "1a", 0, 0, 0], ["Ca", "2t", 0.5, 0.5, 0.2519], ["Ni", "1c", 0, 0, 0.5], ["N", "1d", 0.5, 0, 0.5], ["N", "1e", 0, 0.5, 0]], "relaxed_in": "r²SCAN", "starting_structure": "a calculated one from the Open Quantum Materials Database"}, "values": {"sites": {"Ag": {"Vzz_1e21_V_per_m2": -24.2, "asymmetry": 0.29}, "Ca": {"Vzz_1e21_V_per_m2": 2.11, "asymmetry": 0.42, "isotope": "43Ca", "quadrupole_coupling_size_MHz": 2.08, "highest_NQR_line_MHz": 0.438}, "Ni": {"Vzz_1e21_V_per_m2": -3.09, "asymmetry": 0.27, "isotope": "61Ni", "quadrupole_coupling_size_MHz": 12.1, "highest_NQR_line_MHz": 6.13}, "N1": {"Vzz_1e21_V_per_m2": -3.68, "asymmetry": 0.1, "Vzz_axis": "along a (towards a neighbouring Ni)", "isotope": "14N", "quadrupole_coupling_size_MHz": 1.82, "highest_NQR_line_MHz": 1.41}, "N2": {"Vzz_1e21_V_per_m2": 7.13, "asymmetry": 0.1, "Vzz_axis": "along b (towards a neighbouring Ag)", "isotope": "14N", "quadrupole_coupling_size_MHz": 3.52, "highest_NQR_line_MHz": 2.73}}}, "ground_state": {"method": "r²SCAN", "program": "our DFT code", "energy_above_hull_meV_per_atom": 127, "magnetic_order": "none"}, "notes_on_the_results": {"notes": ["By Löwdin's projections, N1's p orbital along the axis of Vzz holds 1.51 electrons, and the two across it 1.43 each on average; N2's p orbital along the axis of Vzz holds 1.30 electrons, and the two across it 1.56 each on average. These counts move charge from anions to cations, so they compare only between sites with like neighbours, and to about 0.03 electron. In our tests such counts followed large changes of a gradient, but not always those of about 10%.", "At Ag, Ca and Ni, a coarser mesh of k-points may change the gradient by up to a quarter, or by 0.04 × 10²¹ V/m² where it is small."]}, "run_times": {"this_property": ["Our DFT code, r²SCAN single point with electric field gradients (6 atoms, 4,032 k-points): 18 s on 16 vCPUs (AMD EPYC).", "Our DFT code, r²SCAN single point with electric field gradients (6 atoms, 1,960 k-points): 33 s on 4 vCPUs (AMD EPYC).", "Our DFT code, r²SCAN single point (6 atoms, 900 k-points): 22 s on 4 vCPUs (AMD EPYC).", "Together these used 8.5 vCPU-minutes."]}}